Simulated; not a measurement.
{"formula": "InAs", "space_group": "F-43m", "property": "point defect", "of": {"defect": "K on In's site"}, "method": {"name": "HSE06 supercell at one k-point, with the atoms relaxed from where r²SCAN+rVV10 left them after a search in PBEsol, and corrected for its size, with r²SCAN+rVV10's changes of energy in a larger supercell of 128 atoms", "program": "VASP 6.6.1, with our DFT code for the band gap and the permittivities, and pydefect 0.10.1 for the correction", "known_error": "This sort of defect wasn't checked systematically, but donors' levels deeper than 0.1 eV were 0.3 eV from measured ones on average, and anion vacancies' 0.5 eV; those tests had no larger supercell and no relaxation in the hybrid. This method failed a later check on impurities in Ge, which was that check's only host with a gap under 1 eV. It missed 9 of 19 measured levels, and we allowed at most a fifth. With each missed one put at a band edge, it was off by 31% of the gap on average, and a guess of mid-gap by 24%. That leaves out 11 more, which it hadn't settled or hadn't been run for."}, "caution": "Some of these results are doubtful; see the notes after them.", "values": {"host_band_gap_eV": 0.43, "stable_charges": [0], "further_charges_may_be_stable": true, "transition_levels": []}, "structure": {"cell": {"a": 6.082}, "sites": [["In", "4a", 0, 0, 0], ["As", "4c", 0.25, 0.25, 0.25]], "relaxed_in": "r²SCAN+rVV10", "starting_structure": "a measured one from the Crystallography Open Database"}, "ground_state": {"method": "r²SCAN+rVV10", "program": "our DFT code", "energy_above_hull_meV_per_atom": 0, "magnetic_order": "none"}, "notes_on_the_results": {"notes": ["Charges from 0 to −2 were calculated, in a supercell of 54 atoms whose images lie 12.9 Å apart. There, at one mean-value k-point, away from Γ, VASP relaxed ten defect structures with PBEsol, and then, with r²SCAN+rVV10, the best at each charge that the defect held. A relaxation stops, often at its first step in the second functional, once it is predicted to gain under 4 meV more in the first or 8 meV in the second, and that gain is counted. One that runs out of steps may have up to 50 meV left. The size correction (after Kumagai and Oba) uses a static permittivity of 14.9, from our DFT code's perturbation theory with r²SCAN. That functional gives this crystal a direct gap of only 0.15 eV, so the permittivity is a rough one, from a coarse k-mesh that avoids the points of high symmetry.", "VASP then relaxed the perfect cell and three of the defect's structures in HSE06, on the same lattice but without dispersion forces. The perfect cell's atoms hardly moved. The valence-band top is the perfect cell's highest level, moved by r²SCAN's step from its k-point to the true top, and the gap of 0.4 eV is HSE06's by our DFT code.", "With r²SCAN+rVV10, VASP also relaxed the states that are stable or nearly so in a larger supercell, of 128 atoms whose images lie 17.2 Å apart, and corrected them likewise. That changed their energies by +0.57 eV at 0 and +0.17 eV at −1. HSE06 wasn't run in that cell, and its energies at those charges are given the same changes.", "The defect is neutral at every Fermi level, with no level found in the gap. No positive state was found to be stable in the gap. No negative state was found to be stable in the gap (though the crossing (0/−1) lies only 0.22 eV inside the conduction band).", "Counting from the valence-band top, the study from r²SCAN+rVV10's energies, in the same gap, has no level in the gap.", "At a charge of 0, it has 6 As at 3.00 to 3.57 Å and 2 In at 3.55 Å, where In had 4 As at 2.63 Å, and lies 1.4 Å off the site, and one As atom has moved 1.3 Å away from the defect's site, and two As have formed a bond of 2.56 Å.", "At a charge of −2 it can rearrange, but the best such structure that was found misses being stable by 0.52 eV where it comes nearest: it has 4 As at 2.95 to 3.13 Å and 1 In at 3.45 Å, where In had 4 As at 2.63 Å, and lies 1.1 Å off the site, and one As atom has moved 1.4 Å away from the defect's site.", "The defect's own relaxation in HSE06 gained 0.03 eV at 0, 0.06 eV at −1 and 0.02 eV at −2.", "No run was made at a positive charge, since the search stops where PBEsol shows no level of the defect's own for more holes, so such a state isn't ruled out.", "This K has no valence electron left to give once the defect's charge is −2, so at 0 the further holes are on the host's atoms. At a charge of 0 the larger supercell changed the energy by far more than is usual, so the two cells may have relaxed to different structures, and the energies and levels there are less sure. Only the nearest neighbours are listed, so longer bonds may be left out.", "The functionals r²SCAN+rVV10 and HSE06 agree that this defect stays neutral, with no donor or acceptor level. Further charges may be stable in each. These results aren't independent: the hybrid starts from r²SCAN+rVV10's structures and spins and tries no other charge, and r²SCAN+rVV10 takes HSE06's band edges. The defect wasn't calculated in DD-RSH-CAM.", "Across a series of dopants on In's site in this crystal, r²SCAN+rVV10 and HSE06 only partly agree on the trend of the levels that both give as values. Among 14 dopants, 27 pairs of those levels have the same charges and lie at least 5% of the gap apart in some functional, and both put 20 of these pairs in the same order. That leaves out any level that one of them doesn't settle, on which they may agree less. On whether a dopant can turn positive, negative, both or neither anywhere in the gap, they agree for 20 of the 21 whose stable charges both give. DD-RSH-CAM has too few of those levels to be compared.", "The remaining notes are on the crystal's structure and ground state.", "In r²SCAN+rVV10, a gap as narrow as this crystal's is often half the real one, or less."]}, "run_times": {"this_property": ["Our DFT code, r²SCAN single point, 2 runs (2 atoms): 2 s (6×6×6 k-mesh) and 6 s (9×9×9 k-mesh) on 4 vCPUs (AMD EPYC 9R45).", "Our DFT code, r²SCAN single point with band energies, 4 runs (2 atoms, 7×7×7 k-mesh): from 3 s (bands at 2 k-points) to 5 s (bands at 4 k-points) on 4 vCPUs, summing to 16 s.", "Our DFT code, HSE06 single point with band energies, 2 runs (2 atoms, 7×7×7 k-mesh): 5 s (bands at 1 k-point) and 17 s (bands at 2 k-points) on 16 vCPUs (AMD EPYC).", "Our DFT code, r²SCAN DFPT permittivity and Born charges with their ground state (2 atoms, 5×5×5 k-mesh): 16 s on 4 vCPUs (Intel Xeon Platinum 8488C).", "Our DFT code, r²SCAN DFPT Γ-point phonons with their ground state (2 atoms, 5×5×5 k-mesh): 31 s on 4 vCPUs (Intel Xeon Platinum 8259CL).", "pydefect, finite-size charge corrections, 12 runs: 2 s each on 4 vCPUs (Intel Xeon), summing to 24 s.", "Its runs, timed or not, include those on the perfect crystal, and the semilocal search for the defect's structures."]}}